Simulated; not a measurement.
{"formula": "Y6Ge3TeSe2", "space_group": "C2/m", "property": "orbital make-up of the electronic states", "method": {"name": "r²SCAN+rVV10, with Löwdin's projections of the states", "program": "our DFT code", "known_error": "In our tests on 61 crystals, our DFT code and VASP agreed within 0.05 eV on a centre and 1 point on a share nine times in ten, but another choice of orbitals often changes a share by 10 to 60% of itself, and typically moves a centre by 0.1 eV, or by 0.3 for an early metal's d and 0.7 for a metal's p."}, "notes": ["Our DFT code projects the states on free atoms' orbitals, made orthogonal by Löwdin's method, and our own script averages over energy, so counts and shares are approximate.", "A shell's centre is the mean energy of the middle 80% of its filled states, over all its element's atoms, and its marks are the means around their 10% and 90% points. Its count includes its share of the bonds, so a formally empty shell has one too.", "Energies are from the Fermi level, and states are counted down to −17 eV. A shell may have gaps between its marks, so its centre is a mean and needn't be a level. Weight in a distant band can pull a mark far out, and the centre too.", "Densities of states are of both spins, and are converged to about 5%, except beside narrow peaks and in dips. Those at the Fermi level are averaged over about 0.1 eV, so beside a steep edge they take in its tail.", "The rest of the states lies in shells that aren't named, such as most elements' outer s, or in no orbital, as between the atoms. Most metals' empty p shells aren't projected on, so their neighbours' counts and shares take in part of that weight.", "The d shell of Y is wide enough to take in part of the neighbours' states, so its weight in the filled states and at the Fermi level can be too high.", "These states are calculated without spin–orbit coupling, which would split Se 4p and Te 5p."], "values": {"filled_shells": {"Y 4d": {"electrons_per_atom": 2.0, "centre_eV": null, "lower_mark_eV": null, "upper_mark_eV": -0.6}, "Ge 4s": {"electrons_per_atom": 1.4, "centre_eV": -7.8, "lower_mark_eV": -8.2, "upper_mark_eV": -6.8}, "Ge 4p": {"electrons_per_atom": 3.3, "centre_eV": -1.35, "lower_mark_eV": -2.8, "upper_mark_eV": -0.6}, "Te 5s": {"electrons_per_atom": 1.6, "centre_eV": -11.99, "lower_mark_eV": -12.2, "upper_mark_eV": -11.3}, "Te 5p": {"electrons_per_atom": 4.5, "centre_eV": -3.63, "lower_mark_eV": -4.7, "upper_mark_eV": -2.1}, "Se 4p": {"electrons_per_atom": 4.7, "centre_eV": -3.93, "lower_mark_eV": -4.8, "upper_mark_eV": -2.7}}, "states_at_the_fermi_level_per_eV_per_atom": 0.12, "mean_states_per_eV_per_atom_in_ranges_from_the_fermi_level": {"−1.5 to 0 eV": 0.67, "−0.3 to 0 eV": 0.15, "0 to 0.3 eV": 0.11, "0 to 1.5 eV": 0.24}, "shares_at_the_fermi_level_percent": {"Y 4d": 59, "Ge 4p": 30, "Se 4p": 5, "Te 5p": 4, "the rest": 2}, "states_at_the_fermi_level_per_eV_per_atom_of_its_element": {"Y 4d": 0.15, "Ge 4s": 0.0, "Ge 4p": 0.15, "Te 5s": 0.001, "Te 5p": 0.052, "Se 4p": 0.04}}, "structure": {"cell": {"a": 18.239, "b": 4.152, "c": 8.392, "beta": 103.92}, "sites": [["Y", "4i", 0.1638, 0, 0.0918], ["Y", "4i", 0.1743, 0, 0.5774], ["Y", "4i", 0.4975, 0, 0.7686], ["Ge", "2a", 0, 0, 0], ["Ge", "4i", 0.3345, 0, 0.6681], ["Te", "2c", 0, 0, 0.5], ["Se", "4i", 0.3323, 0, 0.1651]], "relaxed_in": "r²SCAN+rVV10", "starting_structure": "a calculated one from the Alexandria database"}, "ground_state": {"method": "r²SCAN+rVV10", "program": "our DFT code", "energy_above_hull_meV_per_atom": 24, "magnetic_order": "none"}, "notes_on_the_results": {"notes": ["Part of Y 4d lies far down, among the s bands, which pull its lower mark down to −7.8 eV, and can pull its centre too, which comes out at −2.53 eV, so neither is given as a value.", "Within 1.5 eV of the Fermi level the density of states, per eV and atom and averaged over about 0.1 eV, is highest (1.03) at −1.20 eV. It stays above half of that from −2.12 to −0.43 eV, which reaches beyond those 1.5 eV. Within 1.5 eV of the Fermi level it is lowest (0.11) at +0.15 eV."]}, "run_times": {"this_property": ["Our DFT code, r²SCAN+rVV10 single point with density of states (12 atoms, 405 k-points, 2,048-point k-mesh for the density of states): 1.8 min on 16 vCPUs (AMD EPYC)."]}}